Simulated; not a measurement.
{"formula": "SrRh6SiSb3", "space_group": "P-6m2", "property": "relaxed structure and formation energy", "method": {"name": "r²SCAN", "program": "dft", "known_error": "On compounds other than oxides and halides in our tests, it missed measured formation enthalpies by 0.06 eV per atom and volumes by 1.6% on average. Its competing phases and elements may have used any of our builds. Put on one zero, their energies agreed within 0.13 meV per atom in nine of ten, but about one magnetic run in fifty ended in another state."}, "notes": ["A learned potential took the relaxation's first steps, and DFT finished it. No distortion of lower symmetry was looked for, except any that an order of spins or orbitals brings, so the crystal may be unstable against one.", "The values with spin–orbit coupling rest on a further run, with no atom moved. All the others leave it out.", "The hull is built from a list of measured and predicted phases of these elements, in the same method. Most of those were relaxed by a learned potential and then loosely by DFT, which in a few left the potential's cell as it was.", "In our tests the cohesive energies of 22 transition metals missed by 0.4 eV per atom on average, and a compound carries its elements' errors in proportion.", "The states at the Fermi level are averaged over about 0.1 eV.", "A label such as Rh1 counts that element's sites, in the structure's order.", "The formation energy is relative to fcc Sr (ferromagnetic in r²SCAN, unlike the real metal; the moments lower that metal by about 8 meV per Sr atom), fcc Rh, diamond Si and rhombohedral Sb.", "Our list of phases has no other structure of this formula, so none was compared."], "structure": {"cell": {"a": 7.482, "c": 3.944}, "sites": [["Sr", "1a", 0, 0, 0], ["Rh", "3j", 0.5248, 0.4752, 0], ["Rh", "3k", 0.2111, 0.7889, 0.5], ["Si", "1c", "1/3", "2/3", 0], ["Sb", "3k", 0.8083, 0.1917, 0.5]], "relaxed_in": "r²SCAN", "before_relaxation": {"source": "a calculated one, made by putting other elements into a structure from the Materials Project or the Crystallography Open Database and relaxing it with the learned potential PET-OMat", "space_group": "P-6m2", "cell": {"a": 7.533, "c": 3.972}, "sites": [["Sr", "1a", 0, 0, 0], ["Rh", "3j", 0.5247, 0.4753, 0], ["Rh", "3k", 0.2106, 0.7894, 0.5], ["Si", "1c", "1/3", "2/3", 0], ["Sb", "3k", 0.8084, 0.1916, 0.5]]}}, "values": {"formation_energy_eV_per_atom": -0.692, "energy_above_hull_meV_per_atom": 0, "cohesive_energy_eV_per_atom": 4.94, "band_gap_eV": 0.0, "states_at_fermi_level_per_eV_per_atom": 0.36, "unenhanced_sommerfeld_coefficient_mJ_per_K2_per_mol_of_atoms": 0.85, "density_g_per_cm3": 9.54, "volume_Å3_per_atom": 17.39, "magnetic_order": "none", "formation_energy_with_spin_orbit_eV_per_atom": -0.687, "band_gap_with_spin_orbit_eV": 0.0, "states_at_fermi_level_with_spin_orbit_per_eV_per_atom": 0.37, "dimensions_of_bonding": 3, "is_polar": false, "nearest_neighbours_Å": {"Rh–Si": 2.48, "Rh–Sb": 2.62, "Sr–Sb": 3.17}, "neighbours": {"Sr": "6 Sb at 3.17 Å and 6 Rh at 3.37 Å", "Rh1": "1 Si at 2.48 Å, 4 Sb at 2.70 Å and 6 Rh (4 at 2.94 and 2 at 3.19 Å)", "Rh2": "2 Si at 2.53 Å, 2 Sb at 2.62 Å, 6 Rh (2 at 2.74 and 4 at 2.94 Å) and 2 Sr at 3.37 Å", "Si": "9 Rh (3 at 2.48 and 6 at 2.53 Å)", "Sb": "6 Rh (2 at 2.62 and 4 at 2.70 Å), 2 Sr at 3.17 Å and 2 Sb at 3.18 Å"}, "shortest_distances_of_other_pairs_Å": {"Sr–Sr": 3.94, "Si–Si": 3.94}, "lowest_mixture_of_other_formulas": [{"formula": "SrRh6Sb4", "space_group": "P-6m2", "share_of_atoms": 0.5, "formation_energy_eV_per_atom": -0.602, "structure_is_by_analogy": true}, {"formula": "Rh2Si", "space_group": "Pnma", "share_of_atoms": 0.273, "formation_energy_eV_per_atom": -0.748, "structure_is_from": "the Materials Project"}, {"formula": "SrRh2Sb2", "space_group": "P4/nmm", "share_of_atoms": 0.227, "formation_energy_eV_per_atom": -0.785, "structure_is_from": "OQMD"}], "energy_above_that_mixture_meV_per_atom": -9}, "notes_on_the_results": {"notes": ["The relaxed crystal is itself among the listed phases, one from OQMD.", "No lower state came from starting with parallel spins."]}, "run_times": {"relaxation_and_ground_state": ["The learned potential PET-MAD, first guess at the structure, which DFT may not use (11 atoms): 10 s on 4 vCPUs (AMD EPYC).", "r²SCAN single point, 5 runs (11 atoms): from 15 s (225 k-points, light settings) to 35 s (637 k-points) on 4 vCPUs (AMD EPYC), summing to 2.0 min.", "r²SCAN relaxation (11 atoms, 250 k-points, 5 steps): 13 s on 16 vCPUs (AMD EPYC).", "r²SCAN single point with band energies (11 atoms, 270 k-points, bands at 128 k-points): 21 s on 16 vCPUs (AMD EPYC).", "r²SCAN single point with density of states (11 atoms, 128 k-points, 1,024-point k-mesh for the density of states): 30 s on 4 vCPUs (AMD EPYC).", "r²SCAN+SOC single point with density of states (11 atoms, 128 k-points, 1,024-point k-mesh for the density of states): 35 s on 16 vCPUs (AMD EPYC).", "Together these used 29 vCPU-minutes."]}}